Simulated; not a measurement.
{"formula": "Sr2Zn7Ga", "space_group": "P-4m2", "property": "optical response and colour of a metal", "method": {"name": "r²SCAN", "program": "dft", "known_error": "In our tests on 21 metals, its reflectance near 633 nm missed the measured one by 4 percentage points in the median, but by 19 to 28 in copper, TiN and AuAl₂, and in an earlier test by 38 in VN."}, "notes": ["The spectrum is that of independent particles, without local fields or spin–orbit coupling. The free electrons' damping isn't calculated, but taken as 0.1 eV. The transitions between bands are smeared by 0.1 eV, and their lifetimes, which would smooth peaks and dips, are left out.", "A reflectance is a flat surface's at normal incidence, and the colour is that of its mirror reflection in daylight. They and ε are means over polarisations. The film is free-standing and has that mean ε, and the sunlight is AM1.5G. The sphere is far smaller than the wavelength, and a value for a range is a mean over photon energy. The dip is the lowest clear local minimum from 390 to 750 nm, and its place is only rough.", "The lowest plasmon is taken as the first energy at which ε₁ rises through zero with an ε₂ under 2, or under 5 if that zero is sharp. The strongest peak of energy loss can lie far higher. Over 8 eV ε₁ often grazes zero, so the plasmon can be many eV wide, and another zero could have counted. Its energy hasn't been tested against measurement."], "values": {"unscreened_plasma_energy_of_free_electrons_eV": 5.58, "least_unscreened_plasma_energy_over_polarisations_eV": 4.32, "polarisation_of_plasmon_and_onset": "across c", "lowest_plasmon_eV": 11.16, "interband_onset_eV": null, "reflectance_percent": {"450 nm": 64, "550 nm": 73, "633 nm": 71, "650 nm": 70}, "permittivity_at_633_nm": {"ε1": -15, "ε2": 19}, "dip_in_reflectance": {"wavelength_nm": 400, "reflectance_percent": 46}, "interband_ε2": {"0.5 eV": 75, "0.75 eV": 31, "1 eV": 31, "1.25 eV": 26, "1.5 eV": 22, "2 eV": 17, "3 eV": 6.0, "5 eV": 4.4}, "plasmonic_quality_−ε1/ε2_at_633_nm": 0.79, "colour_CIELAB": {"L*": 88, "a*": -5, "b*": 7, "C*": 9}, "sunlight_absorbed_by_an_opaque_piece_percent": 28, "daylight_through_a_10_nm_film_percent": 27, "width_of_hyperbolic_range_eV": 0.0, "absorption_of_a_small_sphere_in_water_um2_per_um3": {"400 to 700 nm": 24, "700 to 1350 nm": 4.2}, "mean_interband_ε2_from_800_to_2500_nm": 32}, "structure": {"cell": {"a": 4.324, "c": 10.713}, "sites": [["Sr", "2g", 0, 0.5, 0.2501], ["Zn", "1a", 0, 0, 0], ["Zn", "1b", 0.5, 0.5, 0], ["Zn", "1c", 0.5, 0.5, 0.5], ["Zn", "2g", 0, 0.5, 0.632], ["Zn", "2g", 0, 0.5, 0.8723], ["Ga", "1d", 0, 0, 0.5]], "relaxed_in": "r²SCAN", "starting_structure": "a calculated one from the Alexandria database"}, "ground_state": {"method": "r²SCAN", "program": "dft", "energy_above_hull_meV_per_atom": 33, "magnetic_order": "none"}, "notes_on_the_results": {"notes": ["The free electrons' plasma energy is 5.58 eV (6.1 across c and 4.3 along c). The plasmon is given for light polarised across c, where the crystal conducts best. With the transitions between bands, the lowest plasmon lies at 11.16 eV, where that polarisation's ε₁ rises through zero and ε₂, with the free electrons' part, is 0.62. By axis, the lowest plasmons are: none under 8 eV across c and 2.96 eV along c.", "Up to 8 eV, the mean ε₂ of the transitions between bands has a local peak of 8.5 at 3.4 eV. For light polarised across c, the ε₂ of the transitions between bands is already over 1 at 0.3 eV, the lowest energy that is looked at, so no onset is given. A clear window, in which it stays under 1 just above the plasmon, is looked for only where the plasmon lies under 5 eV.", "Between 0.5 and 5 eV, a small sphere of it in water absorbs with its most prominent peak at 2.81 eV, where its cross-section for each volume is 48 μm² per μm³ and ε is −2.8 + 3.7i for the polarisation that absorbs most. By 5 eV that cross-section has risen further, to 123. The sphere's plasmon needs ε₁ near −3.5 and a small ε₂.", "From 2.97 eV to 3.40 eV, ε₁ is negative for one polarisation and positive for another. But to count as hyperbolic it has to be larger in size than ε₂ in both, and no such range is 0.05 eV wide. Within that stretch it comes nearest at 3.12 eV, where ε is −4.3 + 7.4i across c and 1.7 + 6.8i along c."]}, "run_times": {"this_property": ["r²SCAN single point with independent-particle optics (10 atoms, 294 k-points, 147-point k-mesh for the optics, 130 bands, k·p interpolation between the k-points): 93 s on 4 vCPUs (AMD EPYC)."]}}